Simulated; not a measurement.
{"series": "CH2CCHCCH* → CHCCHCCH* + H*, on the clean faces of conductors", "what_changes": "the face", "about": "These values are gathered from the members' own records, and the series may have further members that aren't given here. A pair of members is compared in the methods that have both. The methods disagree on it if two put it in opposite orders, each by more than any stated margin, and it's otherwise too close to tell if one is within that margin. Signs are counted likewise. A percentage is null where the mean size is within the margin. Agreement between methods doesn't show that they're right.", "quantities": [{"quantity": "the reaction's energy, in eV", "methods_and_checks": ["Plane-wave PAW DFT. rev-vdW-DF2 made the structures and vibrations, from starts that learned potentials proposed, and r²SCAN+rVV10, optB88-vdW and RPBE are single points on those structures. optB88-vdW is close kin to rev-vdW-DF2, so their agreement shows little, and RPBE has no dispersion, so it binds large fragments too weakly. A star marks what is adsorbed. Each fragment is alone in its cell on a clean face, where a film that grows is crowded and rough. Energies are electronic, with no zero-point energy unless they say so. Against 9 binding energies of H, O and small molecules on Ru, Rh and Ir, derived from measurements, the mean absolute error was 0.33 eV (29% of the mean size) in rev-vdW-DF2, 0.49 (43%) in r²SCAN+rVV10, 0.33 (29%) in optB88-vdW and 0.29 (25%) in RPBE. In rev-vdW-DF2, all of them were too strong. RPBE's error is mostly that of NH₃ and two alkanes, which it binds too weakly or not at all. In rev-vdW-DF2, 7 differences between them of over 0.2 eV (0.61 on average) were 25% off, and 100% had the right sign. So rev-vdW-DF2 missed our pass mark (0.2 eV and 25%, with differences under 50% off and 85% right in sign). Trends between faces are barely tested. No measured case had a halogen, a precursor or a large ligand, or was on Mo or a compound."], "members": [{"member": "CoAl(110)", "rev-vdW-DF2": -0.4, "r²SCAN+rVV10": -0.47, "optB88-vdW": -0.3, "RPBE": -0.24}, {"member": "Ir(100)", "rev-vdW-DF2": -0.06, "r²SCAN+rVV10": -0.2, "optB88-vdW": 0.02, "RPBE": 0.02}, {"member": "IrAl(110)", "rev-vdW-DF2": -0.09, "r²SCAN+rVV10": -0.15, "optB88-vdW": 0.01, "RPBE": -0.05}, {"member": "Mo(110)", "rev-vdW-DF2": -0.69, "r²SCAN+rVV10": -0.75, "optB88-vdW": -0.65, "RPBE": -0.67}, {"member": "Mo(321)", "rev-vdW-DF2": -0.47, "r²SCAN+rVV10": -0.58, "optB88-vdW": -0.4, "RPBE": -0.33}, {"member": "PtSi(011)", "rev-vdW-DF2": 0.09, "r²SCAN+rVV10": -0.07, "optB88-vdW": 0.17, "RPBE": 0.35}, {"member": "RuAl(100)", "rev-vdW-DF2": 0.13, "r²SCAN+rVV10": 0.3, "optB88-vdW": 0.04, "RPBE": 0.07}], "agreement": {"margin": 0.05, "all methods but RPBE": {"on_each_member's_sign": {"agree": 3, "disagree": 1, "too_close_to_tell": 3}, "on_each_pair's_order": {"agree": 17, "disagree": 1, "too_close_to_tell": 3}}, "all methods": {"on_each_member's_sign": {"agree": 3, "disagree": 1, "too_close_to_tell": 3}, "on_each_pair's_order": {"agree": 17, "disagree": 1, "too_close_to_tell": 3}}, "r²SCAN+rVV10 against rev-vdW-DF2": {"on_each_member's_sign": {"agree": 6, "disagree": 1}, "on_each_pair's_order": {"agree": 19, "disagree": 0, "too_close_to_tell": 2}, "mean_difference": -0.0614, "mean_absolute_difference_as_percent_of_the_mean_size": 39.9, "mean_absolute_difference_in_changes_between_members_as_percent_of_their_mean_size": 30.6}, "optB88-vdW against rev-vdW-DF2": {"on_each_member's_sign": {"agree": 4, "disagree": 0, "too_close_to_tell": 3}, "on_each_pair's_order": {"agree": 17, "disagree": 0, "too_close_to_tell": 4}, "mean_difference": 0.0543, "mean_absolute_difference_as_percent_of_the_mean_size": 29.0, "mean_absolute_difference_in_changes_between_members_as_percent_of_their_mean_size": 17.9}, "RPBE against rev-vdW-DF2": {"on_each_member's_sign": {"agree": 5, "disagree": 0, "too_close_to_tell": 2}, "on_each_pair's_order": {"agree": 18, "disagree": 0, "too_close_to_tell": 3}, "mean_difference": 0.0914, "mean_absolute_difference_as_percent_of_the_mean_size": 39.4, "mean_absolute_difference_in_changes_between_members_as_percent_of_their_mean_size": 34.2}}}, {"quantity": "the barrier, as the rise from the reactants to the highest of them, the top and the products, in eV", "methods_and_checks": ["Plane-wave PAW DFT. rev-vdW-DF2 made the structures and vibrations, from starts that learned potentials proposed, and r²SCAN+rVV10, optB88-vdW and RPBE are single points on those structures. optB88-vdW is close kin to rev-vdW-DF2, so their agreement shows little, and RPBE has no dispersion, so it binds large fragments too weakly. A star marks what is adsorbed. Each fragment is alone in its cell on a clean face, where a film that grows is crowded and rough. Energies are electronic, with no zero-point energy unless they say so. Against 15 barriers of small molecules on Ru, Rh, Ir and NiAl, derived from measurements (three are those of functionals that match molecular beams, one of them RPBE), the mean absolute error was 0.41 eV (46% of the mean size) in rev-vdW-DF2, 0.50 (55%) in r²SCAN+rVV10, 0.35 (39%) in optB88-vdW and 0.16 (18%) in RPBE. On average rev-vdW-DF2 put the 7 from the gas 0.56 eV (77%) too low, the 5 splittings on the surface 0.29 eV (31%) too low and the 3 recombinations 0.28 eV (22%) too high. In rev-vdW-DF2, 29 differences between them of over 0.2 eV (0.87 on average) were 58% off, and 86% had the right sign. So rev-vdW-DF2 missed our pass mark (0.2 eV and 25%, with differences under 50% off and 85% right in sign). RPBE met it. Trends between faces are barely tested. No measured case had a halogen, a precursor or a large ligand, or was on Mo or a silicide."], "members": [{"member": "CoAl(110)", "rev-vdW-DF2": 0.42, "r²SCAN+rVV10": 0.4, "optB88-vdW": 0.53, "RPBE": 0.57}, {"member": "Ir(100)", "rev-vdW-DF2": 0.63, "r²SCAN+rVV10": 0.54, "optB88-vdW": 0.73, "RPBE": 0.7}, {"member": "IrAl(110)", "rev-vdW-DF2": 0.53, "r²SCAN+rVV10": 0.47, "optB88-vdW": 0.67, "RPBE": 0.56}, {"member": "Mo(110)", "rev-vdW-DF2": 0.23, "r²SCAN+rVV10": 0.22, "optB88-vdW": 0.29, "RPBE": 0.23}, {"member": "Mo(321)", "rev-vdW-DF2": 0.39, "r²SCAN+rVV10": 0.35, "optB88-vdW": 0.49, "RPBE": 0.57}, {"member": "PtSi(011)", "rev-vdW-DF2": 1.71, "r²SCAN+rVV10": 1.8, "optB88-vdW": 1.78, "RPBE": 1.74}, {"member": "RuAl(100)", "rev-vdW-DF2": 1.04, "r²SCAN+rVV10": 1.21, "optB88-vdW": 0.98, "RPBE": 1.06}], "agreement": {"margin": 0.05, "all methods but RPBE": {"on_each_member's_sign": {"agree": 7, "disagree": 0}, "on_each_pair's_order": {"agree": 20, "disagree": 0, "too_close_to_tell": 1}}, "all methods": {"on_each_member's_sign": {"agree": 7, "disagree": 0}, "on_each_pair's_order": {"agree": 18, "disagree": 0, "too_close_to_tell": 3}}, "r²SCAN+rVV10 against rev-vdW-DF2": {"on_each_member's_sign": {"agree": 7, "disagree": 0}, "on_each_pair's_order": {"agree": 20, "disagree": 0, "too_close_to_tell": 1}, "mean_difference": 0.00571, "mean_absolute_difference_as_percent_of_the_mean_size": 9.7, "mean_absolute_difference_in_changes_between_members_as_percent_of_their_mean_size": 18.7}, "optB88-vdW against rev-vdW-DF2": {"on_each_member's_sign": {"agree": 7, "disagree": 0}, "on_each_pair's_order": {"agree": 20, "disagree": 0, "too_close_to_tell": 1}, "mean_difference": 0.0743, "mean_absolute_difference_as_percent_of_the_mean_size": 12.9, "mean_absolute_difference_in_changes_between_members_as_percent_of_their_mean_size": 12.3}, "RPBE against rev-vdW-DF2": {"on_each_member's_sign": {"agree": 7, "disagree": 0}, "on_each_pair's_order": {"agree": 18, "disagree": 0, "too_close_to_tell": 3}, "mean_difference": 0.0686, "mean_absolute_difference_as_percent_of_the_mean_size": 9.7, "mean_absolute_difference_in_changes_between_members_as_percent_of_their_mean_size": 14.1}}}]}